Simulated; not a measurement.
{"material": "amorphous Hf₇₆Y₁₆Al₈ oxide", "family": "amorphous high-κ oxides", "design": {"base": "Hf", "second": "Al", "second_percent": 8, "third": "Y", "third_percent": 16, "fourth": null, "fourth_percent": 0, "nitrogen": 0}, "nominal_atomic_percent": {"Al": 2.78, "Hf": 26.39, "O": 65.28, "Y": 5.56}, "method": "One cell of this glass, which learned potentials quenched from the melt and DFT then relaxed. One cell's values scatter about the glass's. Springs kept the hot anions from pairing. So fast a quench leaves more disorder than a real glass has, and the composition may really crystallise or unmix. VASP then calculated the cells in r²SCAN+rVV10 at one k-point, without spin. A cell counts as relaxed if no force is over 0.15 eV/Å. A learned potential proposes how the ions follow a strain or a field, and directions in which it slides are pinned. That can leave one cell's modulus a fifth too high. The moduli are Voigt's averages, an upper bound. Neighbours are counted within 1.32 times the cation's usual distance to its three nearest anions, and their means are over the cations. The mean bond length averages each kind of bond's median. The formation energy is from the elements' crystals and molecules, whose runs had their own cutoff and k-meshes, with no correction. The electrons' responses are plain r²SCAN's. The spectrum is of independent electrons on a finer mesh, with the empty bands raised by HSE06's shift. Tauc's line is fitted where α is 30,000 to 200,000 per cm, and no gap is given where it ends well below the cells' lowest transitions. The index is at 633 nm, from ε∞ in a finite field, with that spectrum's dispersion.", "check_against_measurements": {"summary": "Against measurements on dense films and bulk glasses of oxides and oxynitrides, this method's mean error, and its root-mean-square error in a change, were: density 1% low and 5% (45 cases); Young's modulus 18% low and 21% (29 cases); index 1% high and 3% (34 cases); dielectric constant κ 3% low and 37% (76 cases); Tauc gap 13% low and 23% (31 cases, and 1 with no value). Over amorphous materials of all sorts, they were 1% high and 2% for 50 bond lengths, and 1% high and 13% for 53 coordination numbers. No formation energy or thermal conductivity was compared.", "properties": {"density": {"bar": "met", "least_change_taken_as_resolved": "12%"}, "Young's modulus": {"bar": "missed, with an error in a change of 21% (23% among films), against a bar of 11% and 64% for predicting no change", "least_change_taken_as_resolved": "26%"}, "refractive index": {"bar": "missed, with an error in a change of 4.1% among films, against a bar of 3.5% and 19% for predicting no change", "least_change_taken_as_resolved": "7%"}, "dielectric constant κ": {"bar": "missed, with an error in a change of 37% (45% among films), against a bar of 15% and 90% for predicting no change", "least_change_taken_as_resolved": "57%"}, "Tauc gap": {"bar": "missed, with an error in a change of 23%, against a bar of 9% and 39% for predicting no change", "least_change_taken_as_resolved": "26%"}, "mean bond length": {"bar": "missed, with an error in a change of 2.7% among films, against a bar of 2% and 22% for predicting no change", "least_change_taken_as_resolved": "4%"}, "mean coordination number": {"bar": "missed, with an error in a change of 13% (15% among films), against a bar of 10% and 69% for predicting no change", "least_change_taken_as_resolved": "17%"}}}, "atoms_in_the_cell": {"Al": 2, "Hf": 26, "O": 64, "Y": 6}, "density_g_per_cm3": 8.525, "youngs_modulus_gpa": 138.08, "mean_coordination": 6.441, "mean_bond_length_angstrom": 2.138, "formation_energy_ev_per_atom": -3.749, "bulk_modulus_gpa": 119.742, "shear_modulus_gpa": 52.791, "failures": [], "structure_from_the_learned_potential": {"cubic_cell_side_angstrom": 10.687, "positions_angstrom": {"Al": [[9.431, 1.855, 4.574], [5.231, 0.965, 0.448]], "Hf": [[6.445, 7.532, 4.753], [7.589, 3.246, 9.52], [6.14, 4.075, 1.579], [6.061, 9.259, 8.281], [2.337, 2.94, 1.241], [1.135, 4.992, 3.57], [1.021, 3.433, 9.032], [9.476, 0.878, 8.734], [3.487, 8.134, 3.409], [3.745, 10.186, 5.987], [4.317, 3.361, 9.135], [3.656, 5.963, 0.347], [1.828, 0.553, 3.469], [1.501, 8.888, 1.068], [0.829, 7.694, 5.198], [3.9, 6.802, 7.522], [6.178, 4.856, 6.802], [1.526, 2.401, 6.257], [6.678, 1.517, 6.685], [3.344, 0.282, 8.926], [9.297, 8.642, 2.825], [9.169, 8.774, 10.217], [6.906, 0.662, 3.409], [6.993, 6.418, 9.849], [10.054, 1.122, 1.259], [8.617, 5.126, 4.076]], "O": [[6.172, 2.426, 0.098], [5.342, 7.493, 3.007], [8.183, 0.828, 5.371], [8.45, 7.41, 1.074], [2.98, 1.257, 5.2], [0.339, 1.759, 7.932], [2.892, 7.445, 1.453], [3.265, 1.731, 2.593], [10.155, 9.114, 4.604], [7.122, 8.667, 9.9], [8.843, 1.909, 10.411], [2.652, 4.188, 10.075], [6.89, 8.638, 6.436], [0.383, 10.25, 2.255], [8.885, 6.94, 9.203], [5.131, 10.409, 9.862], [4.105, 8.907, 7.773], [0.362, 1.278, 5.009], [4.996, 0.452, 7.386], [2.26, 6.638, 4.019], [4.144, 4.287, 1.794], [6.082, 3.27, 5.652], [5.453, 6.956, 0.466], [5.128, 6.277, 5.774], [0.801, 2.11, 2.46], [2.86, 2.285, 8.041], [6.877, 5.003, 3.136], [10.565, 5.899, 4.908], [8.389, 2.403, 7.825], [7.577, 0.025, 7.96], [2.905, 9.788, 2.347], [7.743, 5.823, 5.904], [5.559, 0.813, 4.915], [7.532, 4.955, 8.364], [5.995, 2.848, 8.175], [5.835, 7.048, 8.301], [3.682, 1.747, 10.523], [5.336, 4.786, 10.148], [2.968, 6.789, 9.316], [2.162, 3.655, 4.654], [0.875, 4.146, 7.127], [10.349, 7.62, 6.863], [8.319, 7.182, 3.856], [9.831, 9.595, 8.268], [8.603, 9.901, 1.312], [1.631, 4.857, 1.598], [0.246, 7.604, 2.288], [7.788, 4.729, 0.328], [2.198, 7.399, 6.679], [9.947, 4.791, 2.605], [0.849, 2.241, 0.006], [9.224, 3.487, 5.055], [4.223, 4.76, 7.643], [4.678, 8.781, 4.969], [2.165, 10.413, 7.353], [6.086, 2.474, 2.785], [5.785, 0.044, 1.807], [8.812, 1.447, 2.934], [0.34, 7.826, 10.367], [10.363, 10.531, 10.381], [10.238, 4.626, 9.468], [7.29, 9.361, 3.603], [2.179, 9.374, 4.703], [2.288, 9.736, 10.055]], "Y": [[8.864, 9.396, 6.313], [4.4, 2.768, 4.183], [9.598, 5.584, 7.393], [6.428, 8.667, 1.45], [1.262, 8.529, 8.385], [10.051, 5.84, 0.679]]}}, "structure_relaxed_by_dft": {"cubic_cell_side_angstrom": 10.679, "positions_angstrom": {"Al": [[9.39, 1.835, 4.575], [5.29, 1.011, 0.458]], "Hf": [[6.408, 7.61, 4.571], [7.542, 3.197, 9.616], [6.152, 4.094, 1.679], [6.066, 9.188, 8.213], [2.393, 2.932, 1.248], [1.154, 4.989, 3.54], [0.996, 3.376, 9.065], [9.445, 0.843, 8.722], [3.448, 8.18, 3.315], [3.754, 10.185, 5.961], [4.255, 3.443, 8.989], [3.619, 5.953, 0.337], [1.809, 0.58, 3.475], [1.442, 8.934, 1.023], [0.814, 7.709, 5.133], [3.869, 6.779, 7.432], [6.272, 5.056, 6.748], [1.477, 2.396, 6.262], [6.654, 1.504, 6.792], [3.405, 0.296, 8.955], [9.243, 8.692, 2.779], [9.164, 8.739, 10.167], [6.843, 0.714, 3.469], [6.963, 6.349, 9.84], [10.056, 1.126, 1.255], [8.665, 5.163, 4.09]], "O": [[6.381, 2.391, 0.443], [5.306, 7.569, 2.856], [8.133, 0.835, 5.39], [8.414, 7.438, 1.083], [2.932, 1.265, 5.233], [0.288, 1.749, 7.898], [2.851, 7.482, 1.375], [3.284, 1.781, 2.665], [10.136, 9.137, 4.574], [7.13, 8.566, 9.802], [8.907, 1.903, 10.392], [2.641, 4.166, 10.06], [6.846, 8.622, 6.367], [0.338, 10.267, 2.266], [8.886, 6.851, 9.216], [5.193, 10.358, 9.927], [4.128, 8.819, 7.705], [0.34, 1.282, 4.989], [4.991, 0.352, 7.42], [2.256, 6.658, 3.946], [4.157, 4.323, 1.792], [6.04, 3.274, 5.909], [5.397, 6.964, 0.368], [5.158, 6.351, 5.659], [0.811, 2.144, 2.451], [2.818, 2.266, 8.028], [6.851, 5.112, 3.245], [10.59, 5.894, 4.873], [8.319, 2.368, 7.861], [7.588, 10.629, 7.958], [2.848, 9.839, 2.288], [7.917, 5.82, 5.957], [5.497, 0.826, 4.996], [7.473, 4.854, 8.392], [5.915, 2.451, 8.543], [5.855, 6.912, 8.191], [3.774, 1.79, 10.519], [5.354, 4.692, 10.151], [2.974, 6.715, 9.233], [2.151, 3.684, 4.695], [0.88, 4.155, 7.175], [10.358, 7.612, 6.827], [8.342, 7.231, 3.893], [9.829, 9.551, 8.259], [8.565, 9.913, 1.208], [1.667, 4.861, 1.573], [0.219, 7.648, 2.255], [7.763, 4.755, 0.389], [2.201, 7.429, 6.599], [9.95, 4.812, 2.587], [0.937, 2.145, 0.007], [9.227, 3.482, 5.029], [4.273, 4.74, 7.506], [4.672, 8.84, 4.844], [2.214, 10.397, 7.382], [6.107, 2.58, 3.022], [5.714, 0.113, 1.884], [8.791, 1.404, 2.934], [0.336, 7.804, 10.32], [10.401, 10.485, 10.376], [10.187, 4.533, 9.516], [7.265, 9.38, 3.522], [2.17, 9.392, 4.659], [2.34, 9.702, 10.022]], "Y": [[8.849, 9.329, 6.288], [4.373, 2.802, 4.329], [9.643, 5.552, 7.442], [6.354, 8.776, 1.285], [1.287, 8.535, 8.348], [10.006, 5.853, 0.662]]}}, "run_times": ["melt and quench on the learned potential PET-MAD-S 1.6 (with VASP's single points, to correct its pressure), 6 runs (98 atoms): 5,998 to 8,536 s each on 4 vCPUs (AMD EPYC).", "r²SCAN+rVV10 relaxation in VASP, 6 runs (98 atoms): 480 to 956 s each on 16 vCPUs (AMD EPYC).", "r²SCAN response to a field in VASP, 4 runs (98 atoms): 788 to 2,147 s each on 16 vCPUs (AMD EPYC, Intel Xeon).", "r²SCAN+rVV10 force constants in VASP, 4 runs (98 atoms): 726 to 1,003 s each on 16 vCPUs (AMD EPYC, Intel Xeon).", "r²SCAN+rVV10 elastic constants in VASP, 6 runs (98 atoms): 943 to 1,438 s each on 16 vCPUs (AMD EPYC).", "HSE06 levels in VASP, 4 runs (98 atoms): 186 to 471 s each on 16 vCPUs (AMD EPYC, Intel Xeon).", "r²SCAN optical spectrum in VASP, 4 runs (98 atoms): 691 to 908 s each on 16 vCPUs (AMD EPYC)."]}